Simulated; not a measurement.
{"formula": "Ag3NbSe4", "space_group": "P-43m", "property": "effective masses", "method": {"name": "r²SCAN+rVV10 without spin–orbit coupling or phonons, as the bare bands' conductivity masses, averaged over each edge's carriers at 300 K", "program": "The DFT code and BoltzTraP2 26.3.1", "known_error": "In our tests against HSE06 with spin–orbit coupling, r²SCAN's mean masses were 8% off for the electrons of 12 semiconductors and 13% off for the holes of nine, which were mostly too light."}, "notes": ["The distance to the next band is the least at one k-point, among the states within 0.1 eV of the edge.", "Spin–orbit coupling splits a degenerate valence top, and in our tests on nine cubic crystals made the holes' density-of-states mass 1.8 times lighter.", "The remaining notes are on the crystal's structure and ground state.", "r²SCAN+rVV10 puts Cu's and Ag's filled d levels too high, so such a compound's gap is typically 0.6 to 1.1 eV too narrow, and can close."], "values": {"electron_mass_mₑ": 1.3, "electron_density_of_states_mass_mₑ": 2.8, "effective_density_of_conduction_states_at_300_K_per_cm3": 1.1e+20, "conduction_bottom_at": "X", "distance_to_the_next_conduction_band_eV": 0.29, "hole_mass_mₑ": 0.74, "hole_density_of_states_mass_mₑ": 1.9, "effective_density_of_valence_states_at_300_K_per_cm3": 6.5e+19, "valence_top_at": "R", "distance_to_the_next_valence_band_eV": 0.0}, "structure": {"cell": {"a": 6.126}, "sites": [["Ag", "3c", 0, 0.5, 0.5], ["Nb", "1b", 0.5, 0.5, 0.5], ["Se", "4e", 0.2658, 0.2658, 0.2658]], "relaxed_in": "r²SCAN+rVV10", "starting_structure": "a calculated one, made by putting other elements into a structure from the Materials Project or the Crystallography Open Database and relaxing it with the learned potential PET-OMat"}, "ground_state": {"method": "r²SCAN+rVV10", "program": "dft", "energy_above_hull_meV_per_atom": 23, "magnetic_order": "none"}, "notes_on_the_results": {"notes": ["Three bands meet at the valence top."]}, "run_times": {"this_property": ["r²SCAN+rVV10 single point with band energies, 2 runs (8 atoms, 54 k-points): 11 s (bands at 19 k-points) and 24 s (bands at 57 k-points) on 4 vCPUs (AMD EPYC).", "r²SCAN+rVV10 single point with band energies, 4 runs (8 atoms, 54 k-points): from 14 s (bands at 106 k-points) to 22 s (bands at 320 k-points) on 16 vCPUs (AMD EPYC), summing to 72 s.", "BoltzTraP2, band interpolation and Boltzmann transport (8 atoms, 6 bands, 366 irreducible k-points): 7 s on 4 vCPUs (AMD EPYC).", "Together these used 22 vCPU-minutes."]}}